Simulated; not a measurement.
{"formula": "Cd3ZnS4", "space_group": "P-43m", "property": "lattice thermal conductivity", "of": {"temperature_K": 600}, "method": {"name": "the phonons' Boltzmann equation with three-phonon, four-phonon and isotope scattering, and wave-like tunnelling between branches, on forces from r²SCAN", "program": "The DFT code, phono3py 4.13 and FourPhonon 1.3, with our own scripts for the force constants", "known_error": "In our tests near 300 K, some in PBEsol, crystals that were too anharmonic for this method or had imaginary modes came out at 0.3 to 4 times the measured value."}, "notes": ["Cd and Zn are ordered here on sites with like surroundings, over which a real sample may mix them at random. The conductivity is the ordered model's. Scattering by disorder is left out, so the disordered alloy's may be several times lower, above all where it mixes unlike masses.", "Wavevectors q are in the reciprocal axes of the conventional cell.", "The remaining notes are on the crystal's structure and ground state.", "The gap in r²SCAN is typically 20 to 30% too narrow, by our tests."], "caution": "Some of these results are doubtful; see the notes after them.", "structure": {"cell": {"a": 5.753}, "sites": [["Cd", "3c", 0, 0.5, 0.5], ["Zn", "1a", 0, 0, 0], ["S", "4e", 0.2365, 0.2365, 0.2365]], "relaxed_in": "r²SCAN", "starting_structure": "a calculated one from the Materials Project"}, "values": {"conductivity_W_per_m_K": null}, "ground_state": {"method": "r²SCAN", "program": "dft", "energy_above_hull_meV_per_atom": 13, "magnetic_order": "none"}, "notes_on_the_results": {"notes": ["The conductivity isn't settled, since in displacements as large as thermal motion's at 600 K the cubic forces are 31.2% of the harmonic ones, and we trust force constants of the lattice at rest only up to 30%. Its phonons' widths are on average 2.2% of their frequencies. The fitted force constants give no imaginary phonon.", "The solution itself came to 4.24 W/(m K), as a mean over directions. That and the figures below may be far off, and count as no values. In our tests, crystals that were too anharmonic mostly came out at 0.4 to 0.9 times their measured conductivities, but CuI at 4 times. The force constants were fitted to the forces in 78 randomly displaced supercells, with Born charges found by perturbation theory with r²SCAN.", "The heat capacity is 1.70 MJ/(m³ K). In displacements as large as classical thermal motion's, the cubic forces are 31% of the harmonic ones. The strongest bonds set that figure, which says little of a loosely held atom. Over all the modes, most of which carry little heat, the phonons' widths are on average 2.2% of their frequencies, and would be 1.1% without four-phonon scattering. Four-phonon collisions make 40% of the scattering of those that carry the heat.", "Half of the heat is carried by phonons below 35 cm⁻¹, and nine tenths below 78, in a spectrum that reaches 309 and whose widest gap runs from 164 to 238. Half is carried by free paths of over 58 nm, in modes that hold 0.92% of the heat capacity. Half is carried by phonons that are faster than 2.0 km/s, and half by those that live longer than 28 ps. These medians follow whichever modes still carry the heat, so more scattering can raise them.", "By frequency, in steps of 20 cm⁻¹ from zero, the shares of the heat are 14, 42, 25, 10, 4 and 2%, with 4% above 120. By branch, counted from the lowest at each wavevector, the first 6 carry 29, 29, 19, 2, 2 and 4%, and the other 18 together 15%.", "These are the 8 modes with the largest shares of the heat on this mesh of 1,331 wavevectors, each with its number of equivalent wavevectors, its frequency, speed and lifetime, and their joint share: branch 3 at q = (1/11, 1/11, 0), ×12, 33 cm⁻¹, 4.3 km/s, 44 ps, 6.3%; branch 3 at q = (1/11, 0, 0), ×6, 22 cm⁻¹, 4.1 km/s, 82 ps, 6.1%; branch 1 at q = (1/11, 0, 0), ×6, 13 cm⁻¹, 2.4 km/s, 210 ps, 5.2%; branch 2 at q = (1/11, 0, 0), ×6, 13 cm⁻¹, 2.4 km/s, 210 ps, 5.2%; branch 1 at q = (2/11, 1/11, 0), ×24, 22 cm⁻¹, 2.3 km/s, 52 ps, 3.3%; branch 3 at q = (2/11, 1/11, 0), ×24, 50 cm⁻¹, 3.8 km/s, 16 ps, 2.8%; branch 2 at q = (1/11, 1/11, 0), ×12, 21 cm⁻¹, 2.6 km/s, 50 ps, 2.5%; branch 2 at q = (2/11, 1/11, 0), ×24, 30 cm⁻¹, 2.2 km/s, 42 ps, 2.5%. The modes nearest Γ also stand for the longer waves that the mesh misses, so their shares, and those of the lowest frequencies, depend on the mesh. The four-phonon rates are sampled at random, so the lifetime and share of a mode that is scattered mostly that way can be far off.", "It would be 86% higher without four-phonon scattering, 1% higher with one isotope of each element, and the same by relaxation times, which treat every collision as resisting the flow. The rise without four-phonon scattering is more than those collisions' share suggests, partly since it rests on modes with little other scattering, which are sampled coarsely. Tunnelling between modes gives 4% of it, or 0.15 W/(m K), which is left out of the shares of the heat above. Our own correction for the longest sound waves, which phono3py's mesh samples poorly, gives 12% of the conductivity. In grains of 100 nm, whose walls scatter every phonon, it is 2.56 W/(m K), or 60% as much. Of the heat in those grains, tunnelling aside, half is carried below 46 cm⁻¹ and nine tenths below 99, and the lowest three branches carry 64%. Tunnelling isn't calculated again for the mean values without four-phonon scattering, with one isotope of each element and in grains, but is held at 0.15 W/(m K).", "By the fitted force constants, the lowest optical mode at Γ is 55 cm⁻¹, with 87% of its kinetic energy on Cd and 13% on S; and the lowest mode of the waves that double the cell, at R, is 41 cm⁻¹, with 83% of its kinetic energy on Cd and 17% on S.", "A separate calculation of its harmonic spectrum, by frozen waves, found no imaginary mode at its own wavevectors."]}, "run_times": {"this_property": ["Drawing of randomly displaced supercells: 1 s on 4 vCPUs (Intel Xeon).", "r²SCAN single point, 36 runs: from 9 s (32 atoms, 12 k-points) to 29 s (40 atoms, 9 k-points) on 16 vCPUs, summing to 8.1 min.", "r²SCAN single point, 46 runs: from 12 s (24 atoms, 2×2×2 k-mesh) to 32 s (40 atoms, 6 k-points) on 4 vCPUs, summing to 17 min.", "r²SCAN DFPT permittivity and Born charges with their ground state (8 atoms, 5×5×5 k-mesh, further k-points of its own for the field's response): 42 s on 4 vCPUs (AMD EPYC).", "phono3py and FourPhonon, phonon Boltzmann transport with three-phonon scattering and randomly sampled four-phonon processes, after a fit of force constants to given forces (8 atoms, 1,331 three-phonon q-points): 57 s on 16 vCPUs (Intel Xeon).", "Together these used 3.6 vCPU-hours."]}}